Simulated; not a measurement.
{"formula": "VO2", "space_group": "P4_2/mnm", "property": "surface energy and work function", "of": {"face": "(1 0 1)", "termination": "O, with V at 0.72 Å beneath it as cut"}, "method": {"name": "r²SCAN on a slab", "program": "dft", "known_error": "In our r²SCAN tests on four faces of Fe and Ni, work functions were 0.25 to 1.0 eV too low, and Fe's mean surface energy matched measurement; other magnets' are untested."}, "notes": ["The slab was started in the crystal's magnetic order, and no other was tried at the face.", "The surface stress is rough: in our test on one face of a metal, it went from 0.8 to 1.9 N/m with the mesh and the thickness.", "The moments are sizes, for each element's outermost atoms, however deep those lie. Each is within a sphere whose radius is about 0.4 of its atom's shortest bond, so a change in that bond at the face changes the value by that alone.", "The cut breaks 16.5 V–O (1.91 Å) bonds per nm², for the two new faces together.", "The slab's atoms weren't shaken in DFT, so any distortion that orders the orbitals at the face may have been missed. In our tests with a U on six faces whose ions have a choice of orbitals, shaking lowered two surface energies, by 12 and 23%.", "The slab is bare and stoichiometric. A learned potential (PET-OMat) chose its cut and starting positions, from which r²SCAN relaxed it. A reconstruction may have been missed, and no other thickness was tried.", "The remaining notes are on the crystal's structure and ground state.", "A measured crystal that otherwise matches it is reported with a distortion to a lower symmetry, which the calculated one lacks.", "A real form can lie above another if it is made at high pressure or temperature. DFT can also misrank two forms, as r²SCAN puts rutile above anatase, and hcp Co above bcc.", "Without a U, r²SCAN can turn an insulating oxide or halide with moments into a metal.", "r²SCAN can give a metal moments that are too large, or that the real one lacks, and can choose the wrong order."], "caution": "Some of these results are doubtful; see the notes after them.", "values": {"surface_energy_J_per_m2": 0.94, "work_function_eV": 5.18, "tensile_surface_stress_averaged_over_directions_N_per_m": -0.4, "outer_atoms_move_out_from_slab_middle_A": {"O": 0.04}, "moment_within_spheres_of_topmost_atoms_μB": {"V": 0.39}, "their_moment_within_spheres_in_the_crystal_μB": {"V": 0.89}}, "measured": ["Measured on VO2 (P21/c): work function 4.81 eV."], "structure": {"cell": {"a": 4.54, "c": 2.83}, "sites": [["V", "2a", 0, 0, 0], ["O", "4f", 0.3002, 0.3002, 0]], "relaxed_in": "r²SCAN", "starting_structure": "a calculated one from the Materials Project", "slab": {"atoms": 36, "thickness_A": 14.4, "surface_cell": {"a": 4.54, "b": 5.35, "gamma": 90.0}}}, "ground_state": {"method": "r²SCAN", "program": "dft", "energy_above_hull_meV_per_atom": 14, "magnetic_order": "ferromagnetic"}, "notes_on_the_results": {"notes": ["In r²SCAN+U (U = 1 eV on V) the crystal has a gap of 0.45 eV. Here it's relaxed and cut without the U, which our slabs keep only for closed shells, or for magnets with a clear gap. The slab's d or f electrons may still have settled in other orbitals than the crystal's, which isn't checked directly.", "The remaining notes are on the crystal's structure and ground state.", "The crystal's relaxation began in space group C2/m with 12 atoms in the primitive cell, and ended within 0.03 Å of the higher symmetry of space group P4_2/mnm.", "The crystal lies 14 meV per atom above another structure of this formula, a measured one (COD 1530870) in space group C2/m."]}, "run_times": {"this_property": ["The learned potential PET-OMat, first guess at the structure, which DFT may not use (12 atoms): 10 s on 4 vCPUs (Intel Xeon).", "The learned potential PET-OMat, screening and relaxations of candidate slabs, 3 runs (at most 96 atoms): from 55 s (1 face) to 3.3 min (12 faces) on 16 vCPUs (Intel Xeon), summing to 5.3 min.", "r²SCAN relaxation in a fixed cell, 3 runs (spin-polarised, cell with vacuum): from 6.6 min (36 atoms, 56 k-points, 16 steps) to 2.5 h (72 atoms, 28 k-points, 24 steps) on 16 vCPUs (AMD EPYC), summing to 4.5 h.", "r²SCAN single point, 6 runs (spin-polarised): from 42 s (12 atoms, 1,848 k-points) to 50 min (96 atoms, 50 k-points, cell with vacuum) on 16 vCPUs (AMD EPYC), summing to 1.7 h.", "Together these used 101 vCPU-hours.", "These runs were for 3 cuts of its faces together."]}}